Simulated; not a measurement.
{"formula": "Rb3Sc2TiSe6", "space_group": "C2/m", "property": "band gap", "method": {"name": "HSE06, without phonons or spin–orbit coupling", "program": "dft", "known_error": "In our tests on 44 magnetic insulators of 3d metals, HSE06 missed the measured gap, mostly an edge of absorption, by 0.7 eV on average, and was usually too wide."}, "notes": ["The least direct gap is taken within one spin.", "HSE06's band edges were sought on its k-mesh, at points where the ground state's bands lie at or near their edges, and where its own levels pointed to a narrower gap. So a place that symmetry doesn't fix is usually taken from those bands, and is only rough.", "HSE06 can hold up moments and open a false gap in a compound that is really a metal, as many with one d electron or a mixed valence are.", "Coordinates of k are in the reciprocal axes of the conventional cell.", "The remaining notes are on the crystal's structure and ground state.", "r²SCAN+rVV10 can choose the wrong magnetic order, or give one to a crystal that really has none."], "caution": "The crystal's structure or ground state is in some doubt; see the notes after the results.", "values": {"band_gap_eV": 1.9, "gap_type": "indirect", "valence_top_at": "near k = (0.37, 0, 0.33)", "conduction_bottom_at": "zone-boundary point k = (0, 1, 0)", "least_direct_gap_eV": 2.11, "least_direct_gap_at": "near k = (0.62, 0, −0.41)", "sizes_of_the_largest_moments_within_atomic_spheres_μB": {"Ti": 0.87}}, "structure": {"cell": {"a": 6.873, "b": 11.859, "c": 8.157, "beta": 106.37}, "sites": [["Rb", "2a", 0, 0, 0], ["Rb", "4g", 0, 0.3313, 0], ["Sc", "4h", 0, 0.165, 0.5], ["Ti", "2d", 0, 0.5, 0.5], ["Se", "4i", 0.2344, 0, 0.6884], ["Se", "8j", 0.2243, 0.3365, 0.685]], "relaxed_in": "r²SCAN+rVV10", "starting_structure": "a calculated one from the Alexandria database"}, "ground_state": {"method": "r²SCAN+rVV10", "program": "dft", "energy_above_hull_meV_per_atom": 23, "band_gap_eV": 0.44, "magnetic_order": "ferromagnetic", "kind_of_order_is_decided_in_this_method": false}, "notes_on_the_results": {"notes": ["Both edges belong to the majority spin.", "The remaining notes are on the crystal's structure and ground state.", "The magnetic order is undecided, since the lowest states are too close to rank with confidence."]}, "run_times": {"this_property": ["HSE06 single point with band energies (12 atoms, 3×3×3 k-mesh, bands at 10 k-points, spin-polarised): 3.0 min on 16 vCPUs (Intel Xeon)."]}}